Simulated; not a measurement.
{"formula": "Lu2O3", "space_group": "R-3c", "property": "lattice thermal conductivity", "of": {"temperature_K": 300}, "method": {"name": "the phonons' Boltzmann equation with three-phonon, four-phonon and isotope scattering, and wave-like tunnelling between branches, on forces from r²SCAN", "program": "The DFT code, phono3py 4.13 and FourPhonon 1.3, with our own scripts for the force constants", "known_error": "In our test of r²SCAN near 300 K on 44 crystals that are bonded in three dimensions, it lay typically 13% above single crystals' measured values and 50% above polycrystals', and one in ten was off by a factor of 2."}, "notes": ["The conductivity is a mean over directions, for the perfect lattice as it is at 0 K, whether or not that survives to this temperature.", "The force constants were fitted to the forces in 96 randomly displaced supercells, with Born charges found by perturbation theory with r²SCAN.", "The strongest bonds set the cubic forces' share, which says little of a loosely held atom.", "The carriers' medians are weighted by the heat that each mode carries, and that of the free path needn't be the product of the other two. These medians follow whichever modes still carry the heat, so more scattering can raise them.", "Branches are counted from the lowest at each wavevector.", "The phonons' mesh has 1,089 wavevectors, and a listed mode's share of the heat is that of all its equivalent wavevectors together. The modes nearest Γ also stand for the longer waves that the mesh misses, so their shares, and those of the lowest frequencies, depend on the mesh.", "Tunnelling between branches is in the conductivity, and is left out of the shares of the heat and of the medians.", "The grains' walls are taken to scatter every phonon. The values by axis within one grain have the bulk crystal's tunnelling.", "Wavevectors q are in the reciprocal axes of the conventional cell.", "The remaining notes are on the crystal's structure and ground state.", "The gap in r²SCAN is typically 20 to 30% too narrow, by our tests."], "caution": "The crystal's structure or ground state is in some doubt; see the notes after the results.", "structure": {"cell": {"a": 5.631, "c": 14.852}, "sites": [["Lu", "12c", 0, 0, 0.1426], ["O", "18e", 0.2946, 0, 0.25]], "relaxed_in": "r²SCAN", "starting_structure": "a calculated one from the Alexandria database"}, "values": {"conductivity_W_per_m_K": 15, "conductivity_by_axis_W_per_m_K": {"a": 15, "b": 15, "c": 15}, "isotopically_pure_conductivity_W_per_m_K": 15, "conductivity_in_100_nm_grains_W_per_m_K": 7.0, "conductivity_by_axis_within_one_100_nm_grain_W_per_m_K": {"a": 7.3, "b": 7.3, "c": 6.5}, "frequency_below_which_heat_is_carried_in_100_nm_grains_cm-1": {"50%": 78, "90%": 165}, "percent_of_heat_by_the_lowest_three_branches_in_100_nm_grains": 59, "lattice_thermal_diffusivity_mm2_per_s": 6.1, "isochoric_heat_capacity_MJ_per_m3_K": 2.49, "heat_carriers": {"median_free_path_nm": 140, "median_speed_km_per_s": 2.6, "median_lifetime_ps": 46, "percent_of_heat_capacity_that_carries_half_the_heat": 0.64}, "frequency_below_which_heat_is_carried_cm-1": {"50%": 49, "90%": 135}, "percent_of_heat_by_frequency_cm-1": {"0 to 20": 7, "20 to 40": 32, "40 to 60": 22, "60 to 80": 14, "80 to 100": 7, "100 to 120": 6, "120 to 140": 4, "140 to 160": 3, "160 to 180": 2, "over 180": 3}, "percent_of_heat_by_branch": {"1": 22, "2": 28, "3": 30, "4": 3, "5": 3, "6": 3, "7 to 30": 12}, "modes_that_carry_the_most_heat": [{"branch": 3, "at": "q = (1/11, 0, 0)", "equivalent_wavevectors": 6, "frequency_cm-1": 34, "speed_km_per_s": 5.4, "lifetime_ps": 160, "percent_of_heat": 8.6}, {"branch": 3, "at": "q = (0, 0, 1/3)", "equivalent_wavevectors": 2, "frequency_cm-1": 35, "speed_km_per_s": 4.5, "lifetime_ps": 250, "percent_of_heat": 4.2}, {"branch": 1, "at": "q = (1/11, 0, 0)", "equivalent_wavevectors": 6, "frequency_cm-1": 17, "speed_km_per_s": 2.8, "lifetime_ps": 300, "percent_of_heat": 4.1}, {"branch": 3, "at": "q = (1/11, 0, 1/3)", "equivalent_wavevectors": 6, "frequency_cm-1": 50, "speed_km_per_s": 5.0, "lifetime_ps": 68, "percent_of_heat": 3.2}, {"branch": 2, "at": "q = (1/11, 0, 1/3)", "equivalent_wavevectors": 6, "frequency_cm-1": 26, "speed_km_per_s": 2.6, "lifetime_ps": 230, "percent_of_heat": 3.0}, {"branch": 3, "at": "q = (0, 1/11, 1/3)", "equivalent_wavevectors": 6, "frequency_cm-1": 48, "speed_km_per_s": 4.7, "lifetime_ps": 63, "percent_of_heat": 2.5}, {"branch": 2, "at": "q = (1/11, 0, 0)", "equivalent_wavevectors": 6, "frequency_cm-1": 17, "speed_km_per_s": 2.8, "lifetime_ps": 180, "percent_of_heat": 2.5}, {"branch": 1, "at": "q = (0, 1/11, 1/3)", "equivalent_wavevectors": 6, "frequency_cm-1": 26, "speed_km_per_s": 2.6, "lifetime_ps": 190, "percent_of_heat": 2.5}], "heat_capacity_weighted_anharmonic_linewidth_percent_of_frequency": 1.7, "cubic_forces_at_classical_thermal_displacements_percent_of_harmonic": 15, "four_phonon_percent_of_heat_carrying_phonons_scattering": 4, "tunnelling_percent_of_conductivity": 2}, "measured": ["Measured on Lu2O3 (bixbyite, Ia-3): thermal conductivity 12.5 W/(m K) (298 K).", "Measured on Lu2O3 (bixbyite, Ia-3): thermal conductivity 12.6 W/(m K).", "Measured on Lu2O3 (cubic, Ia-3): thermal conductivity 12.5 W/(m K).", "Measured on Lu2O3 (bixbyite, Ia-3): thermal conductivity 12.5 W/(m K) (303 K, undoped).", "Measured on Lu2O3 (bixbyite): thermal conductivity 12.2 W/(m K) (undoped)."], "ground_state": {"method": "r²SCAN", "program": "dft", "energy_above_hull_meV_per_atom": 44, "magnetic_order": "none"}, "notes_on_the_results": {"notes": ["The conductivity would be 4% higher without four-phonon scattering, and unchanged in the relaxation-time approximation.", "Our own correction for the longest sound waves, which phono3py's mesh samples poorly, gives 15% of the conductivity.", "Tunnelling isn't calculated again for the mean values without four-phonon scattering, with one isotope of each element and in grains, but is held at 0.27 W/(m K).", "By the fitted force constants, the lowest optical mode at Γ is 112 cm⁻¹, moving the atoms mostly along c, with 100% of its kinetic energy on Lu; and the lowest mode of the waves that double the cell, at q = (0, 1/2, 1), is 73 cm⁻¹, with 93% of its kinetic energy on Lu.", "A separate calculation of its harmonic spectrum, by frozen waves, found no imaginary mode at its own wavevectors.", "The remaining notes are on the crystal's structure and ground state.", "The crystal lies 44 meV per atom above another structure of this formula, a measured one (COD 1537844) in space group Ia-3."]}, "run_times": {"this_property": ["Drawing of randomly displaced supercells: 1 s on 4 vCPUs (Intel Xeon).", "r²SCAN single point, 88 runs: from 16 s (30 atoms, 2×2×2 k-mesh) to 50 s (40 atoms, 12 k-points) on 4 vCPUs (AMD EPYC), summing to 44 min.", "r²SCAN single point, 12 runs (50 atoms): from 12 s to 17 s (both of those: 9 k-points) on 16 vCPUs (AMD EPYC), summing to 2.9 min.", "r²SCAN DFPT permittivity and Born charges with their ground state (10 atoms, 4×4×4 k-mesh, further k-points of its own for the field's response): 23 s on 4 vCPUs (AMD EPYC).", "phono3py and FourPhonon, phonon Boltzmann transport with three-phonon scattering and randomly sampled four-phonon processes, after a fit of force constants to given forces (10 atoms, 1,089 three-phonon q-points): 3.5 min on 16 vCPUs (Intel Xeon).", "Together these used 4.7 vCPU-hours."]}}